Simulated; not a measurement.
{"formula": "Zr3TiNb3N8", "space_group": "R-3m", "property": "electric field gradients and quadrupole couplings", "method": {"name": "r²SCAN", "program": "dft", "known_error": "In our tests on 74 crystals, 83 quadrupole couplings of various elements lay typically 10% from the measured ones, and within 25% four times in five, though small ones can be far off."}, "notes": ["The gradients are for atoms at rest. Vzz is the tensor's principal value of largest size. A coupling is the size of eQVzz/h, for the isotope's tabulated quadrupole moment Q (Stone, IAEA, INDC(NDS)-0833, 2021). A site's number counts its element's sites in the structure's order."], "caution": "Some of these results are doubtful; see the notes after them.", "structure": {"cell": {"a": 6.236, "c": 15.467}, "sites": [["Zr", "9d", 0.5, 0, 0.5], ["Ti", "3a", 0, 0, 0], ["Nb", "9e", 0.5, 0, 0], ["N", "6c", 0, 0, 0.2511], ["N", "18h", 0.1609, 0.8391, 0.0777]], "relaxed_in": "r²SCAN", "starting_structure": "a calculated one from the Alexandria database"}, "values": {"sites": {"Zr": {"Vzz_1e21_V_per_m2": 1.44, "asymmetry": 0.83, "isotope": "91Zr", "quadrupole_coupling_size_MHz": 6.14, "highest_NQR_line_MHz": 1.67}, "Ti": {"Vzz_1e21_V_per_m2": -0.67, "asymmetry": 0.0, "isotope": "49Ti", "quadrupole_coupling_size_MHz": 3.99, "highest_NQR_line_MHz": 0.855}, "Nb": {"Vzz_1e21_V_per_m2": -1.07, "asymmetry": 0.91, "Vzz_axis": "at 59° to its shortest bond (to N)", "isotope": "93Nb", "quadrupole_coupling_size_MHz": 8.3, "highest_NQR_line_MHz": 1.29}, "N1": {"Vzz_1e21_V_per_m2": 0.01}, "N2": {"Vzz_1e21_V_per_m2": 0.31, "asymmetry": 0.74, "isotope": "14N", "quadrupole_coupling_size_MHz": 0.151, "highest_NQR_line_MHz": 0.142}}}, "ground_state": {"method": "r²SCAN", "program": "dft", "energy_above_hull_meV_per_atom": 61, "magnetic_order": "none"}, "notes_on_the_results": {"notes": ["At Nb, a coarser mesh of k-points changes the gradient by 20%.", "By Löwdin's projections, Nb's d orbitals hold 3.75 electrons, and dxy + dx²−y² − (dxz + dyz)/2 − dz² is −0.11, with z along the axis of Vzz. These counts move charge from anions to cations, so they compare only between sites with like neighbours, and to about 0.03 electron. A positive imbalance makes Vzz more positive, but uneven p orbitals, which aren't counted, often outweigh it.", "At Zr, Ti, N1 and N2, a coarser mesh of k-points may change the gradient by up to a quarter, or by 0.04 × 10²¹ V/m² where it is small.", "At N1 the asymmetry comes out as 0.00, and 14N's coupling and highest NQR line as 0.0045 and 0.0034 MHz. Only Vzz is given as a value, and it shows only that the gradient is near zero, since in a metal so small a one may be mostly the k-mesh's noise.", "Where the asymmetry is near 1, Vzz's sign and axis say little."]}, "run_times": {"this_property": ["r²SCAN single point with electric field gradients (15 atoms, 10×10×10 k-mesh): 13 s on 16 vCPUs (Intel Xeon).", "r²SCAN single point with electric field gradients (15 atoms, 8×8×8 k-mesh): 28 s on 4 vCPUs (Intel Xeon).", "r²SCAN single point (15 atoms, 8×8×8 k-mesh): 42 s on 4 vCPUs (Intel Xeon).", "Together these used 8.1 vCPU-minutes."]}}